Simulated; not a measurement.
{"formula": "NaB3H8", "space_group": "Pmmn", "property": "band gap under pressure", "method": {"name": "r²SCAN+rVV10, from cells of slightly less and more volume with the shape and atoms relaxed, at 0 K", "program": "dft", "known_error": "In our tests of r²SCAN on nine mostly stiff crystals without moments, the gap's dE/d ln V was on average 1.0 eV from the measured one and its dE/dP 7 meV per GPa, though a soft crystal's error per GPa can be many times that."}, "notes": ["Its molecules, chains or layers are only weakly bound to one another, so the modulus, and any slope per GPa, is rough.", "The remaining notes are on the crystal's structure and ground state.", "The gap in r²SCAN+rVV10 is typically 20 to 30% too narrow, by our tests."], "caution": "Some of these results are doubtful; see the notes after them.", "structure": {"origin_choice": 2, "cell": {"a": 4.572, "b": 7.515, "c": 5.896}, "sites": [["Na", "2a", 0.25, 0.25, 0.0505], ["B", "2b", 0.25, 0.75, 0.5152], ["B", "4e", 0.25, 0.6317, 0.2528], ["H", "4e", 0.25, 0.5668, 0.4507], ["H", "4f", 0.5267, 0.25, 0.3783], ["H", "8g", 0.0278, 0.5673, 0.1789]], "relaxed_in": "r²SCAN+rVV10", "starting_structure": "a calculated one from the Materials Project"}, "values": {"gap_slope_with_pressure_meV_per_GPa": -181, "gap_slope_with_log_volume_eV": 3.24, "least_direct_gap_slope_with_log_volume_eV": 3.24, "hydrostatic_bulk_modulus_GPa": 17.9}, "ground_state": {"method": "r²SCAN+rVV10", "program": "dft", "energy_above_hull_meV_per_atom": 62, "band_gap_eV": 5.23, "magnetic_order": "none"}, "notes_on_the_results": {"notes": ["With 2% less and more volume (steps of 0.02 in ln V), and the shape and atoms relaxed, the pressure changes by +0.38 and −0.34 GPa, which is a bulk modulus of 17.9 GPa. Each 1% of volume changes a by 0.47%, b by 0.44% and c by 0.09%.", "The r²SCAN+rVV10 gap changes by −66 meV when squeezed and by +63 meV when stretched, so dE/d ln V is 3.24 eV and dE/dP is −180.9 meV per GPa.", "The gap stays direct, so the least direct gap has nearly the same slope.", "A small strain leads to a lower energy, so the structure may be unstable, and these results are for it with its symmetry kept.", "The remaining notes are on the crystal's structure and ground state.", "Another structure of this formula, a measured one (COD 4337144) in space group Pmn2_1, lies 6 meV per atom below the crystal."]}, "run_times": {"this_property": ["r²SCAN+rVV10 relaxation in a fixed cell, 8 runs (24 atoms, 200 k-points): from 7 s (1 step) to 12 s (5 steps) on 16 vCPUs (AMD EPYC), summing to 78 s.", "r²SCAN+rVV10 single point with band energies, 3 runs (24 atoms, 54 k-points, bands at 54 k-points): 6 to 7 s each on 16 vCPUs (AMD EPYC), summing to 19 s.", "Together these used 26 vCPU-minutes."]}}